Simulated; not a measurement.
{"formula": "Ag2MnAlSe4", "space_group": "I-4", "property": "lattice thermal conductivity", "of": {"temperature_K": 600}, "method": {"name": "the phonons' Boltzmann equation with three-phonon, four-phonon and isotope scattering but none by electrons or spins, and wave-like tunnelling between branches, on forces from r²SCAN+rVV10", "program": "The DFT code, phono3py 4.13 and FourPhonon 1.3, with our own scripts for the force constants", "known_error": "In our tests near 300 K, some in PBEsol, crystals that were too anharmonic for this method or had imaginary modes came out at 0.3 to 4 times the measured value."}, "notes": ["The crystal is taken as perfectly ordered, and any mixing of its elements on one kind of site, as in a solid solution, would usually lower the conductivity, and greatly if their masses differ widely.", "The forces are those of the ferromagnetic state that was calculated, at 0 K. Heat that the spins carry is left out, and so is their scattering of phonons. That scattering would lower the lattice's part, above all where the spins are disordered. In r²SCAN+rVV10 the crystal has no gap, or one of under 0.1 eV. Heat that electrons carry, which is most of a good metal's, is left out, and so is their scattering of phonons. In our test, InAs, InSb and black phosphorus, whose calculated gaps are under 0.1 eV, came within 13% of their measured conductivities. Cu, TiC and θ-TaN came within 15% of the lattice's part in published calculations that have that scattering, but W was 4 times as high. Al was about 2 to 3.5 times as high as published even without it. TiN, HfN, TaC and NbC, which were checked for their high values, were 4 to 9 times as high as published lattice parts.", "An element's sites are numbered in the order in which the structure lists them.", "The supercells' electrons are smeared by 0.2 eV, which weakens any anomaly that comes from the Fermi surface.", "Wavevectors q are in the reciprocal axes of the conventional cell.", "The remaining notes are on the crystal's structure and ground state.", "Without a U, r²SCAN+rVV10 can turn an insulating sulfide or selenide with moments into a metal, as r²SCAN did GaV₄S₈ in our tests, though most such metals had no gap in HSE06 either.", "r²SCAN+rVV10 can give a metal moments that are too large, or that the real one lacks, and can choose the wrong order."], "caution": "Some of these results are doubtful; see the notes after them.", "structure": {"cell": {"a": 5.897, "c": 11.292}, "sites": [["Ag", "2a", 0, 0, 0], ["Ag", "2c", 0, 0.5, 0.25], ["Mn", "2b", 0, 0, 0.5], ["Al", "2d", 0, 0.5, 0.75], ["Se", "8g", 0.2229, 0.2562, 0.6278]], "relaxed_in": "r²SCAN+rVV10", "starting_structure": "a calculated one from the Alexandria database"}, "values": {"conductivity_W_per_m_K": null}, "ground_state": {"method": "r²SCAN+rVV10", "program": "dft", "energy_above_hull_meV_per_atom": 58, "magnetic_order": "ferromagnetic"}, "notes_on_the_results": {"notes": ["The conductivity isn't settled, since in displacements as large as thermal motion's at 600 K the cubic forces are 35.1% of the harmonic ones, and we trust force constants of the lattice at rest only up to 30%. The fitted force constants give no imaginary phonon.", "Its phonons' widths are on average 11.5% of their frequencies, where we trust this perturbation theory only up to 8%. Without four-phonon scattering, whose calculated rates are unsure once they are so high, the mean width would be 6.0%. The solution itself came to 0.48 W/(m K), as a mean over directions. That and the figures below may be far off, and count as no values. In our tests, crystals that were too anharmonic mostly came out at 0.4 to 0.9 times their measured conductivities, but CuI at 4 times. The force constants were fitted to the forces in 178 randomly displaced supercells, without the long-range forces of Born charges, which need a gap.", "By direction, the solution came to 0.48 W/(m K) in the plane of a and b, and 0.48 along c.", "The heat capacity is 1.66 MJ/(m³ K). In displacements as large as classical thermal motion's, the cubic forces are 35% of the harmonic ones. The strongest bonds set that figure, which says little of a loosely held atom. Over all the modes, most of which carry little heat, the phonons' widths are on average 11.5% of their frequencies, and would be 6.0% without four-phonon scattering. Four-phonon collisions make 44% of the scattering of those that carry the heat.", "Half of the heat is carried by phonons below 22 cm⁻¹, and nine tenths below 92, in a spectrum that reaches 347 and whose widest gap runs from 246 to 338. Half is carried by free paths of over 6.9 nm, in modes that hold 0.76% of the heat capacity. Half is carried by phonons that are faster than 1.4 km/s, and half by those that live longer than 5.0 ps. These medians follow whichever modes still carry the heat, so more scattering can raise them.", "By frequency, in steps of 20 cm⁻¹ from zero, the shares of the heat are 43, 26, 13, 4, 8 and 2%, with 4% above 120. By branch, counted from the lowest at each wavevector, the first 6 carry 26, 30, 11, 3, 9 and 4%, and the other 18 together 18%.", "These are the 8 modes with the largest shares of the heat on this mesh of 1,210 wavevectors, each with its number of equivalent wavevectors, its frequency, speed and lifetime, and their joint share: branch 2 at q = (1/11, 0, 0), ×4, 9 cm⁻¹, 1.7 km/s, 56 ps, 6.7%; branch 3 at q = (0, 0, 1/5), ×2, 21 cm⁻¹, 3.3 km/s, 13 ps, 3.5%; branch 1 at q = (1/11, 0, 0), ×4, 9 cm⁻¹, 1.6 km/s, 33 ps, 3.4%; branch 2 at q = (1/11, 0, 1/5), ×8, 13 cm⁻¹, 1.6 km/s, 18 ps, 3.4%; branch 1 at q = (1/11, 0, 1/5), ×8, 9 cm⁻¹, 1.1 km/s, 34 ps, 3.3%; branch 3 at q = (1/11, 0, 0), ×4, 19 cm⁻¹, 3.6 km/s, 5.2 ps, 2.6%; branch 2 at q = (1/11, 1/11, 1/5), ×8, 12 cm⁻¹, 1.4 km/s, 20 ps, 2.5%; branch 2 at q = (1/11, 1/11, 0), ×4, 12 cm⁻¹, 1.6 km/s, 19 ps, 1.6%. The modes nearest Γ also stand for the longer waves that the mesh misses, so their shares, and those of the lowest frequencies, depend on the mesh. The four-phonon rates are sampled at random, so the lifetime and share of a mode that is scattered mostly that way can be far off.", "It would be 68% higher without four-phonon scattering, the same with one isotope of each element, and the same by relaxation times, which treat every collision as resisting the flow. Tunnelling between modes gives 36% of it, or 0.17 W/(m K), which is left out of the shares of the heat above. Our own correction for the longest sound waves, which phono3py's mesh samples poorly, gives 9% of the conductivity. In grains of 100 nm, whose walls scatter every phonon, it is 0.43 W/(m K), or 90% as much. That includes 0.17 W/(m K) of tunnelling, which was calculated again with the walls' scattering added to the modes' widths. Of the heat in those grains, tunnelling aside, half is carried below 26 cm⁻¹ and nine tenths below 94, and the lowest three branches carry 61%. Tunnelling isn't calculated again for the mean values without four-phonon scattering and with one isotope of each element, but is held at 0.17 W/(m K).", "By the fitted force constants, the lowest optical mode at Γ is 32 cm⁻¹, moving the atoms mostly perpendicular to c, with 62% of its kinetic energy on Ag (33% on Ag2 and 29% on Ag1) and 34% on Se; and the lowest mode of the waves that double the cell, at q = (1/2, 0, 1/2), is 27 cm⁻¹, with 50% of its kinetic energy on Ag (35% on Ag2 and 15% on Ag1) and 40% on Se. Under 40 cm⁻¹ the fit can be off by tens of cm⁻¹, and can hide a weak instability. A mode can be low because its atoms are heavy, so these shares needn't show which atom is held most loosely.", "At 600 K its phonons are strongly damped. Heat then also shifts their frequencies, which is left out, and can change the value by a third or more.", "A separate calculation of its harmonic spectrum, by frozen waves, found no imaginary mode at its own wavevectors.", "The remaining notes are on the crystal's structure and ground state.", "The Mn ions lie on a symmetry axis and, by a rough count from the net moment, may have their d level partly filled. Uniform strains that split it led to no clearly lower state, but no run started from a Jahn–Teller distortion that alternates from ion to ion. So r²SCAN+rVV10 could have missed a gap that needs such a distortion, or an order of the orbitals or charges."]}, "run_times": {"this_property": ["Drawing of randomly displaced supercells: 1 s on 4 vCPUs (AMD EPYC).", "r²SCAN+rVV10 single point, 182 runs (spin-polarised): from 20 s (24 atoms, 40 k-points) to 2.9 min (40 atoms, 30 k-points) on 16 vCPUs, summing to 2.5 h.", "phono3py and FourPhonon, phonon Boltzmann transport with three-phonon scattering and randomly sampled four-phonon processes, after a fit of force constants to given forces (8 atoms, 1,210 three-phonon q-points): 2.4 min on 16 vCPUs (AMD EPYC).", "Together these used 40 vCPU-hours."]}}